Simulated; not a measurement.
{"material": "amorphous Zr₀.₆Sc₀.₄O₁.₈ on 4H-SiC", "family": "amorphous insulators on GaN and silicon carbide", "design": {"channel": "4H-SiC", "host": "Zr", "guest": "Sc", "share": 0.4, "nitrogen": 0}, "what": "one cell of amorphous Zr₀.₆Sc₀.₄O₁.₈", "formula": "Sc14Zr21O63", "method": "Quenched from the melt with the learned potential PET-MAD, which also gave the vibrations, and relaxed with its cell in r²SCAN (our DFT code). The gap with vibrations is from one snapshot, so its difference from the gap at rest is noisy. A gap is at Γ. It passes over one filled level for every 20 anions, and up to as many empty ones that are spread over fewer than ten atoms. The optical permittivity is from r²SCAN in VASP.", "check_against_measurements": {"summary": "Barriers for holes were compared with 18 photoemission values from three groups, mostly of simple oxides on GaN. A change of insulator within one group's values was 0.63 eV off, against 1.03 eV for predicting no change, but among the metal oxides alone it was hardly better than predicting no change. Barriers for electrons failed the same check (1.6 eV off, no better than no change), and oxynitrides, the interface's own dipole and the other properties are unchecked.", "properties": {"barrier for holes": {"bar": "missed, with an error in a change of 0.63 eV, where 0.5 was allowed and predicting no change gives 1.03", "least_change_taken_as_resolved": "0.65 eV"}}, "failed": {"barrier for electrons": "an error in a change of 1.63 eV, against a bar of 0.50 and 1.60 for predicting no change"}}, "known_limit": "Against 12 measured cases on GaN and SiC, ten of this method's conduction edges were within about 0.8 eV, as often high as low. MgO's was about 3 eV too low, and that of an oxide of Al and Ti 1.5 eV too high. So a change in the barrier for electrons between insulators was no better than predicting none.", "caveats": ["By our own rule, a cell is partly crystallised if its cations' strongest Bragg peak is over half a perfect crystal's. Glassy ones have 0.15 to 0.4 of it, and some lie between.", "The hybrid's gaps of these glasses can miss those of real films by about 2 eV either way. Silica's is 9.9 eV against a measured 8.9 (Afanas'ev and Stesmans, 2000), and MgO's barriers on GaN are 2.3 eV for holes and 0.1 for electrons, against a measured 1.2 and 2.8 (Supardan and colleagues, 2019)."], "quench_ps": 13.8, "partly_crystallised": false, "density_g_cm3": 4.383, "optical_permittivity_zz": 4.188, "gap_ev": {"r2scan": 4.372, "hse06": 5.498, "dielectric_dependent_pbe0": 6.155, "dielectric_dependent_pbe0_with_vibrations": 5.913}, "cations": {"Sc": {"anions_around": 5.929, "median_bond_angstrom": 2.112}, "Zr": {"anions_around": 6.095, "median_bond_angstrom": 2.103}}, "largest_force_left_ev_angstrom": 0.038, "structure_from_learned_potential": {"lattice_angstrom": [[10.979, 0.0, 0.0], [0.0, 10.979, 0.0], [0.0, 0.0, 10.979]], "sites_fractional": [["O", 0.5421, 0.2759, 0.7176], ["Sc", 0.2762, 0.0753, 0.9955], ["Sc", 0.0503, 0.8357, 0.9916], ["O", 0.6029, 0.0617, 0.6765], ["Zr", 0.9918, 0.0462, 0.7851], ["Zr", 0.9425, 0.2482, 0.4892], ["O", 0.0314, 0.1713, 0.655], ["O", 0.8983, 0.9127, 0.901], ["Zr", 0.5934, 0.9257, 0.5539], ["O", 0.884, 0.385, 0.0414], ["O", 0.7771, 0.5823, 0.1487], ["O", 0.1289, 0.9422, 0.513], ["O", 0.8974, 0.1745, 0.8794], ["O", 0.588, 0.3858, 0.4886], ["Zr", 0.8406, 0.4069, 0.2263], ["Zr", 0.5813, 0.4063, 0.8418], ["O", 0.4207, 0.981, 0.4816], ["O", 0.9643, 0.4176, 0.5938], ["O", 0.9989, 0.7014, 0.6372], ["Sc", 0.53, 0.1142, 0.8387], ["O", 0.6431, 0.0404, 0.9835], ["Zr", 0.8231, 0.0076, 0.0442], ["O", 0.4042, 0.6184, 0.1893], ["O", 0.7852, 0.6799, 0.8329], ["O", 0.8124, 0.3262, 0.3878], ["O", 0.3046, 0.9797, 0.6907], ["O", 0.5664, 0.5608, 0.7106], ["O", 0.6033, 0.0124, 0.2129], ["O", 0.3908, 0.4417, 0.8348], ["Zr", 0.2629, 0.0645, 0.5433], ["O", 0.7777, 0.1643, 0.1605], ["Zr", 0.9278, 0.3411, 0.7604], ["O", 0.6232, 0.3934, 0.1871], ["Zr", 0.2939, 0.8484, 0.8166], ["O", 0.4426, 0.9551, 0.8896], ["O", 0.6503, 0.8257, 0.7078], ["O", 0.3965, 0.534, 0.5043], ["Zr", 0.192, 0.2538, 0.2674], ["Sc", 0.1553, 0.7545, 0.5032], ["O", 0.1318, 0.5689, 0.4716], ["O", 0.9329, 0.5416, 0.3068], ["Zr", 0.0126, 0.241, 0.0338], ["Sc", 0.4376, 0.7045, 0.367], ["O", 0.6274, 0.5468, 0.9599], ["Zr", 0.6134, 0.5756, 0.5326], ["Zr", 0.2324, 0.4279, 0.5041], ["O", 0.1016, 0.2959, 0.866], ["Sc", 0.9476, 0.9265, 0.479], ["O", 0.4293, 0.8585, 0.2396], ["O", 0.98, 0.7617, 0.4032], ["Zr", 0.496, 0.4059, 0.33], ["Zr", 0.5975, 0.1985, 0.1269], ["O", 0.3504, 0.1755, 0.8656], ["O", 0.3062, 0.388, 0.3247], ["O", 0.9403, 0.6898, 0.0274], ["O", 0.6254, 0.0925, 0.4406], ["Zr", 0.5046, 0.9213, 0.0673], ["Sc", 0.5988, 0.7116, 0.8547], ["O", 0.5316, 0.7449, 0.5155], ["Zr", 0.8378, 0.5525, 0.9598], ["O", 0.251, 0.7242, 0.6647], ["O", 0.418, 0.7114, 0.8339], ["Zr", 0.8254, 0.7715, 0.6879], ["O", 0.7669, 0.41, 0.815], ["Sc", 0.595, 0.5981, 0.1332], ["O", 0.4941, 0.2294, 0.2859], ["Zr", 0.2742, 0.7559, 0.1751], ["Sc", 0.4447, 0.0491, 0.3121], ["O", 0.9815, 0.5074, 0.8394], ["Sc", 0.1014, 0.6151, 0.7565], ["Sc", 0.9484, 0.5781, 0.4856], ["Sc", 0.9226, 0.7148, 0.2161], ["O", 0.2635, 0.7486, 0.3596], ["O", 0.1437, 0.9808, 0.8753], ["O", 0.2657, 0.1076, 0.345], ["O", 0.0139, 0.2994, 0.2148], ["Sc", 0.378, 0.5857, 0.7054], ["O", 0.7533, 0.8952, 0.4639], ["O", 0.9144, 0.0854, 0.4008], ["Zr", 0.2688, 0.312, 0.7829], ["O", 0.2966, 0.8784, 0.0387], ["O", 0.9997, 0.0621, 0.0674], ["O", 0.5947, 0.7649, 0.0373], ["O", 0.8332, 0.8953, 0.1879], ["Sc", 0.7548, 0.0253, 0.3188], ["O", 0.7807, 0.6346, 0.5582], ["O", 0.4202, 0.0923, 0.1083], ["O", 0.1146, 0.2951, 0.4338], ["O", 0.8084, 0.2374, 0.629], ["O", 0.2862, 0.2533, 0.6057], ["O", 0.9075, 0.9384, 0.6597], ["O", 0.153, 0.7328, 0.8846], ["Zr", 0.6415, 0.2209, 0.5743], ["O", 0.196, 0.2167, 0.0848], ["O", 0.2166, 0.4791, 0.6889], ["O", 0.5841, 0.5823, 0.3399], ["O", 0.0949, 0.7809, 0.166], ["O", 0.5702, 0.2661, 0.9597]]}, "structure_after_r2scan": {"lattice_angstrom": [[11.248, -0.009, -0.004], [-0.009, 10.811, 0.008], [-0.004, 0.008, 11.069]], "sites_fractional": [["O", 0.5385, 0.2745, 0.7149], ["Sc", 0.2869, 0.0695, 0.9923], ["Sc", 0.0411, 0.8189, 0.9842], ["O", 0.6092, 0.0581, 0.6817], ["Zr", 0.9947, 0.0402, 0.793], ["Zr", 0.9484, 0.2506, 0.5011], ["O", 0.0178, 0.1648, 0.6579], ["O", 0.9022, 0.9268, 0.9201], ["Zr", 0.5974, 0.9214, 0.5571], ["O", 0.9063, 0.3898, 0.0345], ["O", 0.7565, 0.5375, 0.1412], ["O", 0.1262, 0.9456, 0.5196], ["O", 0.9093, 0.1793, 0.8821], ["O", 0.5925, 0.3801, 0.4791], ["Zr", 0.8746, 0.4171, 0.2221], ["Zr", 0.5794, 0.4076, 0.838], ["O", 0.4245, 0.9806, 0.4918], ["O", 0.9892, 0.4152, 0.6059], ["O", 0.9947, 0.6865, 0.6263], ["Sc", 0.5339, 0.112, 0.8416], ["O", 0.6444, 0.0426, 0.9915], ["Zr", 0.8241, 0.0276, 0.0532], ["O", 0.3899, 0.6197, 0.1928], ["O", 0.7877, 0.6839, 0.8298], ["O", 0.8589, 0.381, 0.402], ["O", 0.2947, 0.9785, 0.6986], ["O", 0.5676, 0.5563, 0.6977], ["O", 0.601, 0.0075, 0.219], ["O", 0.3949, 0.4451, 0.8275], ["Zr", 0.2657, 0.0594, 0.5441], ["O", 0.7581, 0.1823, 0.1791], ["Zr", 0.9242, 0.343, 0.7671], ["O", 0.547, 0.3985, 0.1613], ["Zr", 0.2926, 0.8409, 0.8167], ["O", 0.4473, 0.9545, 0.8913], ["O", 0.654, 0.8186, 0.7026], ["O", 0.3916, 0.5271, 0.4944], ["Zr", 0.1941, 0.2399, 0.2672], ["Sc", 0.146, 0.7531, 0.5005], ["O", 0.1265, 0.5626, 0.4618], ["O", 0.9449, 0.5696, 0.2872], ["Zr", 0.0321, 0.2525, 0.0276], ["Sc", 0.4295, 0.6994, 0.3698], ["O", 0.6249, 0.5512, 0.9495], ["Zr", 0.6162, 0.5678, 0.5216], ["Zr", 0.224, 0.4209, 0.5017], ["O", 0.1132, 0.3001, 0.859], ["Sc", 0.9473, 0.9385, 0.4902], ["O", 0.4263, 0.8591, 0.2422], ["O", 0.9838, 0.7803, 0.4036], ["Zr", 0.4782, 0.4033, 0.3293], ["Zr", 0.5832, 0.2038, 0.1293], ["O", 0.3574, 0.177, 0.8672], ["O", 0.2969, 0.378, 0.3255], ["O", 0.9241, 0.6894, 0.0411], ["O", 0.6278, 0.0885, 0.4471], ["Zr", 0.5087, 0.9191, 0.0707], ["Sc", 0.6003, 0.7159, 0.8515], ["O", 0.5342, 0.7408, 0.5088], ["Zr", 0.8284, 0.5506, 0.9595], ["O", 0.2465, 0.7213, 0.6608], ["O", 0.4237, 0.7142, 0.8172], ["Zr", 0.824, 0.7574, 0.6734], ["O", 0.7653, 0.4085, 0.8217], ["Sc", 0.5819, 0.5838, 0.1297], ["O", 0.4959, 0.2229, 0.3], ["Zr", 0.2746, 0.7622, 0.1791], ["Sc", 0.447, 0.0416, 0.319], ["O", 0.9749, 0.5121, 0.8379], ["Sc", 0.0996, 0.6036, 0.7451], ["Sc", 0.9449, 0.5557, 0.4755], ["Sc", 0.9377, 0.7461, 0.2254], ["O", 0.2596, 0.7539, 0.3633], ["O", 0.141, 0.9819, 0.8886], ["O", 0.2699, 0.094, 0.3473], ["O", 0.0356, 0.3177, 0.2086], ["Sc", 0.3809, 0.5853, 0.6925], ["O", 0.7601, 0.893, 0.4779], ["O", 0.9021, 0.0965, 0.4076], ["Zr", 0.2765, 0.311, 0.7799], ["O", 0.3081, 0.8723, 0.035], ["O", 0.9852, 0.0915, 0.0918], ["O", 0.5885, 0.7599, 0.0369], ["O", 0.8331, 0.9102, 0.1944], ["Sc", 0.7492, 0.0294, 0.3224], ["O", 0.7826, 0.6195, 0.5449], ["O", 0.4237, 0.0937, 0.11], ["O", 0.1163, 0.277, 0.4348], ["O", 0.8033, 0.2568, 0.6252], ["O", 0.2842, 0.247, 0.6048], ["O", 0.9155, 0.9221, 0.6732], ["O", 0.1477, 0.7265, 0.8755], ["Zr", 0.6396, 0.2201, 0.5781], ["O", 0.2041, 0.2062, 0.086], ["O", 0.2241, 0.4766, 0.682], ["O", 0.5741, 0.5779, 0.3328], ["O", 0.0975, 0.7967, 0.1567], ["O", 0.574, 0.266, 0.9548]]}, "run_times": ["r²SCAN and HSE06 on the channel's crystal in our DFT code (8 atoms): 8 s on 16 vCPUs (Intel Xeon).", "melt, quench and vibrations of the glass with PET-MAD, 6 runs (98 atoms): 1,811 to 2,428 s each on 4 vCPUs (AMD EPYC).", "r²SCAN relaxation of the glass in our DFT code, 6 runs (98 atoms): 125 to 551 s each on 16 vCPUs (AMD EPYC, Intel Xeon).", "levels of the glass in our DFT code, once with HSE06 and twice with dielectric-dependent PBE0, 6 runs (98 atoms): 196 to 336 s each on 16 vCPUs (AMD EPYC, Intel Xeon).", "melt and quench of the insulator on the channel with PET-MAD, 10 runs (278 atoms): 1,213 to 1,682 s each on 16 vCPUs (AMD EPYC).", "r²SCAN relaxation of the stack in our DFT code, 10 runs (374 atoms): 257 to 513 s each on 16 vCPUs (Intel Xeon)."]}